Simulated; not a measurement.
{"material": "amorphous SiO₂/largely crystalline HfO₂ with an oxide layer of 50% La and 50% Sm", "family": "dipole layers between amorphous silica and largely crystalline hafnia", "design": {"dopant": "La", "codopant": "Sm", "share": 50}, "added_cations_1e14_per_cm2": {"La": 3.63, "Sm": 3.63}, "method": "Learned potentials made this structure. NEP89 quenched the two films, and PET-MAD relaxed them, and then, with every mass set to 25 u, melted the middle of the stack at 5000 K, held it at 3200 K for 4.5 ps, cooled it to 1400 K in 9 ps and then to 100 K, and relaxed it. r²SCAN in our DFT code at 500 eV (PAW, Γ point, dipole correction) then relaxed it for up to 12 steps, towards 0.12 eV/Å. Atoms tagged 0 stayed where the potentials put them, and those tagged 2 moved as one body. The undoped stacks' and crystalline oxides' values were calculated beforehand in our DFT code, with the same PAW files. A threshold shift is the vacuum step of a blank, which is the same stack with a layer of HfO₂, less this stack's. The learned potential is poor for open 4f shells, so it melted Y in place of Sm, and only the DFT relaxation tells the two apart. There Sm is trivalent, with its 4f electrons held in the core, so their levels are left out of the gap.", "check_against_measurements": "This method missed its check: for six elements, differences between mean shifts were 0.32 V off, where 0.25 was allowed and predicting no change gives 0.44. That supports a large change's direction, and not its size. The other quantities are unchecked. No measured shift was compared for Sm.", "limits": "There is no silicon channel, gate metal or fixed charge, and the layer was put at the interface by hand. The potentials have no explicit long-range electrostatics. PET-MAD's energies favour large dipoles more than r²SCAN's do, so it probably exaggerates differences between layers. The slab's free faces can set its gap. The melt's height is fixed by an assumed volume for each oxide, which the added thickness mostly repeats.", "note": "This is one small glass. Its step scatters from glass to glass by 0.6 to 1.2 V, depending on the layer, so only the mean of many is a prediction. A state's shares are as our DFT code divides it among the atoms, and another division would give other shares.", "caution": "Some of these results are doubtful; see the notes after them.", "zero_of_the_shifts": "The blank only adds HfO₂ to HfO₂, which should shift nothing, yet its vacuum step lies 0.26 ± 0.05 V from that of the stack with no layer, for an unknown cause. So the zero of these shifts is unsure by about that much, and those from the blank were mostly more negative than the measured ones.", "threshold_shift_of_all_cells_V": {"mean": -0.546, "standard_error": 0.072, "cells": 128, "mean_from_the_stack_with_no_layer": -0.282}, "r2SCAN": {"vacuum_step_hafnia_less_silica_eV": -1.354, "slab_gap_eV": 4.256, "highest_filled_state_shares": {"O": 0.94, "Si": 0.0, "Hf": 0.03, "La": 0.02, "Sm": 0.0}, "lowest_empty_state_shares": {"O": 0.44, "Si": 0.0, "Hf": 0.53, "La": 0.01, "Sm": 0.03}, "threshold_shift_V": -0.423, "largest_force_left_eV_per_angstrom": 0.252, "dopants": {"La": {"effective_coordination_number": 5.46, "oxygen_bond_angstrom": 2.469, "share_of_its_oxygens_on_Si": 0.35, "share_of_its_oxygens_on_Hf": 0.74}, "Sm": {"effective_coordination_number": 4.85, "oxygen_bond_angstrom": 2.292, "share_of_its_oxygens_on_Si": 0.6, "share_of_its_oxygens_on_Hf": 0.6}}, "Si_O_Si_bridges": 40, "oxygens_on_one_Si": 16, "O_O_bonds": 0}, "structure_from_the_learned_potentials": {"cell_angstrom": [10.5, 10.5, 30.0], "elements": "O O Si O Si Si Si O O O O Si O O O O O O O Si O Si O Si O Si Si O O Si O Si O O O O O Si O O Si O Si Si O O Si O O O O Si Si O O O Si O Si O O O O O O O O Si O Si Si O O O O O Hf O O Hf Hf Hf O O Hf O O O O O Hf O O Hf Hf Hf Hf O O O O O Hf O Hf O O O Hf O O O O O O O Hf Hf Hf Hf Hf O Hf Hf O O O O O O Hf O O Hf O O O Hf O O Hf O O O La O O O O O O O Sm O Sm O O Sm O La Sm La O La", "tags": "10101110010010010110101010010010010000111011101000000100111001110110001011212111111121122221121212111121122121122222111111212111111121111221111111111111111111111111", "positions_angstrom": [[3.835, 1.392, 10.093], [4.858, 1.587, 7.76], [3.111, 7.499, 10.038], [4.294, 5.002, 6.839], [0.579, 3.413, 12.125], [5.194, 3.297, 13.646], [2.959, 9.469, 12.218], [9.667, 4.363, 6.243], [8.791, 8.791, 8.386], [2.137, 3.19, 12.644], [9.619, 6.216, 7.906], [8.195, 3.984, 6.864], [3.886, 6.649, 11.17], [8.882, 0.385, 5.292], [7.023, 5.058, 6.508], [0.422, 4.563, 10.96], [2.601, 3.229, 6.027], [3.08, 0.578, 12.376], [8.382, 2.409, 10.908], [2.325, 1.642, 6.128], [1.527, 9.124, 12.984], [7.65, 1.052, 6.138], [2.789, 8.981, 10.651], [9.894, 7.629, 8.643], [6.102, 3.618, 14.968], [5.708, 5.776, 7.096], [1.197, 8.036, 6.367], [8.184, 5.704, 13.712], [0.794, 8.129, 7.964], [0.125, 5.529, 6.813], [7.891, 9.3, 14.06], [8.999, 10.402, 8.392], [2.305, 1.253, 7.731], [3.548, 4.549, 15.456], [0.942, 1.291, 5.385], [7.701, 0.554, 7.69], [5.988, 5.991, 8.683], [3.509, 1.893, 8.638], [6.856, 9.991, 11.51], [8.399, 7.803, 12.06], [1.149, 7.649, 13.586], [0.524, 9.231, 5.514], [7.986, 9.373, 12.446], [2.692, 1.812, 13.343], [10.208, 3.726, 13.424], [8.339, 3.732, 8.461], [0.581, 6.192, 10.861], [3.242, 3.494, 8.647], [4.696, 9.592, 7.204], [5.389, 7.23, 6.434], [7.774, 2.646, 6.085], [4.857, 0.524, 6.502], [4.173, 8.086, 7.111], [7.9, 5.088, 10.971], [3.883, 7.493, 8.605], [3.593, 0.827, 5.519], [7.819, 3.683, 10.014], [4.197, 8.683, 12.842], [7.794, 6.282, 12.25], [1.544, 5.079, 7.473], [6.196, 0.616, 5.604], [0.32, 1.935, 11.482], [6.256, 3.286, 9.93], [9.95, 7.142, 10.184], [0.556, 6.672, 5.746], [9.398, 0.341, 9.85], [0.049, 7.85, 14.728], [10.387, 0.167, 5.872], [2.803, 8.039, 6.251], [2.924, 4.26, 7.242], [9.438, 1.183, 11.194], [10.269, 0.291, 7.482], [5.728, 8.16, 18.431], [8.37, 1.049, 21.881], [5.983, 4.55, 22.884], [6.783, 0.725, 18.256], [1.708, 6.296, 23.861], [5.318, 6.979, 15.112], [3.612, 7.752, 19.904], [4.314, 8.336, 16.544], [5.103, 4.425, 16.613], [0.229, 3.53, 18.066], [5.01, 6.293, 21.394], [8.422, 7.879, 21.847], [9.393, 1.047, 23.639], [4.922, 2.865, 21.245], [8.893, 2.545, 18.318], [5.981, 1.049, 22.892], [8.179, 2.797, 23.986], [3.038, 8.048, 23.823], [6.871, 6.302, 22.266], [8.842, 9.464, 16.624], [7.333, 4.81, 16.898], [1.708, 9.793, 23.865], [3.878, 8.039, 21.983], [6.872, 2.798, 22.267], [8.4, 1.027, 19.742], [8.177, 6.292, 23.982], [0.756, 7.461, 19.636], [1.404, 5.152, 17.545], [9.622, 4.893, 19.108], [2.501, 6.869, 14.086], [9.395, 4.548, 23.626], [2.427, 8.047, 17.421], [3.753, 2.914, 19.203], [3.034, 1.045, 23.812], [10.457, 2.789, 22.923], [8.442, 1.439, 15.234], [6.872, 9.799, 22.27], [8.487, 4.783, 21.87], [2.564, 6.31, 22.067], [8.177, 9.793, 23.992], [10.456, 6.295, 22.926], [10.455, 9.793, 22.934], [5.981, 8.049, 22.893], [0.668, 4.542, 24.699], [3.884, 4.565, 22.002], [3.954, 1.074, 22.009], [3.106, 0.832, 16.212], [7.698, 4.208, 18.839], [2.243, 6.565, 18.682], [4.609, 4.627, 12.906], [9.393, 8.048, 23.635], [5.408, 9.986, 19.225], [3.036, 4.549, 23.811], [4.063, 10.174, 17.694], [3.43, 9.657, 15.304], [2.57, 9.8, 21.968], [1.836, 2.622, 18.818], [6.082, 2.454, 12.627], [4.453, 6.745, 13.31], [4.984, 9.75, 21.31], [0.668, 1.048, 24.708], [7.4, 0.208, 16.398], [10.16, 0.283, 19.583], [5.557, 4.272, 18.729], [3.36, 4.885, 19.888], [1.707, 2.794, 23.859], [0.667, 8.042, 24.706], [4.286, 6.196, 17.522], [5.233, 6.369, 19.328], [7.211, 6.047, 19.983], [7.381, 2.802, 20.323], [2.615, 2.79, 22.012], [1.471, 4.871, 15.115], [1.377, 0.372, 16.956], [9.226, 0.065, 12.365], [4.214, 2.585, 17.24], [6.206, 6.556, 12.176], [7.237, 9.891, 20.283], [10.278, 3.605, 16.154], [1.818, 6.532, 9.898], [5.38, 5.219, 10.53], [0.651, 6.638, 12.409], [9.62, 6.462, 20.603], [4.042, 2.2, 14.183], [3.83, 0.961, 19.883], [5.81, 1.289, 10.904], [1.735, 1.383, 14.569], [10.38, 10.346, 15.004], [8.458, 3.616, 14.902], [7.721, 7.53, 15.453], [6.113, 9.295, 16.049], [1.612, 9.911, 19.12]]}, "structure_after_r2SCAN": {"cell_angstrom": [10.5, 10.5, 30.0], "elements": "O O Si O Si Si Si O O O O Si O O O O O O O Si O Si O Si O Si Si O O Si O Si O O O O O Si O O Si O Si Si O O Si O O O O Si Si O O O Si O Si O O O O O O O O Si O Si Si O O O O O Hf O O Hf Hf Hf O O Hf O O O O O Hf O O Hf Hf Hf Hf O O O O O Hf O Hf O O O Hf O O O O O O O Hf Hf Hf Hf Hf O Hf Hf O O O O O O Hf O O Hf O O O Hf O O Hf O O O La O O O O O O O Sm O Sm O O Sm O La Sm La O La", "tags": "10101110010010010110101010010010010000111011101000000100111001110110001011212111111121122221121212111121122121122222111111212111111121111221111111111111111111111111", "positions_angstrom": [[3.8, 1.411, 10.099], [4.858, 1.587, 7.76], [3.085, 7.585, 10.02], [4.294, 5.002, 6.839], [0.607, 3.423, 11.932], [5.124, 3.49, 13.782], [2.952, 9.578, 12.168], [9.667, 4.363, 6.243], [8.791, 8.791, 8.386], [2.178, 3.27, 12.398], [9.619, 6.216, 7.906], [8.195, 3.984, 6.864], [3.781, 6.739, 11.206], [8.882, 0.385, 5.292], [7.023, 5.058, 6.508], [0.414, 4.591, 10.798], [2.601, 3.229, 6.027], [3.132, 0.682, 12.376], [8.431, 2.48, 10.981], [2.325, 1.642, 6.128], [1.462, 9.222, 12.801], [7.65, 1.052, 6.138], [2.837, 9.094, 10.589], [9.894, 7.629, 8.643], [5.88, 3.917, 15.157], [5.708, 5.776, 7.096], [1.197, 8.036, 6.367], [8.113, 5.746, 13.652], [0.794, 8.129, 7.964], [0.125, 5.529, 6.813], [7.791, 9.354, 14.118], [8.999, 10.402, 8.392], [2.305, 1.253, 7.731], [3.132, 4.749, 15.371], [0.942, 1.291, 5.385], [7.701, 0.554, 7.69], [5.988, 5.991, 8.683], [3.509, 1.893, 8.638], [6.847, 10.036, 11.58], [8.39, 7.874, 12.076], [1.119, 7.776, 13.454], [0.524, 9.231, 5.514], [7.978, 9.424, 12.52], [2.623, 1.951, 13.253], [10.199, 3.727, 13.209], [8.339, 3.732, 8.461], [0.575, 6.215, 10.805], [3.242, 3.494, 8.647], [4.696, 9.592, 7.204], [5.389, 7.23, 6.434], [7.774, 2.646, 6.085], [4.857, 0.524, 6.502], [4.173, 8.086, 7.111], [7.86, 5.132, 10.952], [3.883, 7.493, 8.605], [3.593, 0.827, 5.519], [7.818, 3.7, 10.028], [4.174, 8.804, 12.846], [7.739, 6.365, 12.206], [1.544, 5.079, 7.473], [6.196, 0.616, 5.604], [0.372, 1.92, 11.334], [6.271, 3.228, 10.006], [9.924, 7.173, 10.19], [0.556, 6.672, 5.746], [9.319, 0.344, 9.865], [0.017, 7.89, 14.599], [10.387, 0.167, 5.872], [2.803, 8.039, 6.251], [2.924, 4.26, 7.242], [9.445, 1.197, 11.189], [10.269, 0.291, 7.482], [5.242, 8.612, 18.51], [7.851, 1.59, 21.784], [5.427, 5.067, 22.792], [6.546, 0.918, 18.005], [1.152, 6.813, 23.769], [5.126, 6.797, 15.133], [3.027, 8.25, 19.812], [3.91, 8.781, 16.474], [4.715, 5.081, 16.454], [-0.32, 4.084, 17.925], [4.432, 6.815, 21.339], [7.844, 8.434, 21.77], [8.837, 1.564, 23.547], [4.342, 3.382, 21.164], [8.358, 3.126, 18.263], [5.425, 1.566, 22.799], [7.623, 3.314, 23.893], [2.481, 8.565, 23.73], [6.315, 6.819, 22.174], [8.64, 9.364, 16.66], [6.824, 5.663, 17.041], [1.152, 10.31, 23.772], [3.316, 8.558, 21.879], [6.315, 3.315, 22.174], [7.903, 1.551, 19.606], [7.621, 6.809, 23.889], [0.269, 8.049, 19.468], [0.821, 5.712, 17.337], [9.085, 5.471, 18.966], [2.468, 7.081, 14.043], [8.839, 5.065, 23.534], [1.91, 8.638, 17.296], [3.221, 3.417, 19.064], [2.477, 1.562, 23.72], [9.9, 3.306, 22.83], [8.416, 1.343, 15.241], [6.315, 10.316, 22.177], [7.934, 5.237, 21.774], [1.972, 6.823, 21.971], [7.62, 10.31, 23.9], [9.899, 6.812, 22.833], [9.899, 10.31, 22.842], [5.424, 8.566, 22.801], [0.112, 5.06, 24.606], [3.31, 5.079, 21.906], [3.402, 1.592, 21.904], [2.84, 1.307, 16.131], [7.162, 4.755, 18.834], [1.705, 7.108, 18.479], [4.54, 4.715, 12.907], [8.837, 8.565, 23.542], [4.991, 10.467, 19.133], [2.479, 5.066, 23.718], [3.802, 10.598, 17.504], [3.074, 10.028, 15.195], [2.008, 10.324, 21.866], [1.273, 3.245, 18.74], [6.278, 2.7, 12.952], [4.372, 6.838, 13.269], [4.44, 10.261, 21.208], [0.112, 1.565, 24.616], [7.243, 0.104, 16.262], [9.654, 0.808, 19.458], [4.998, 4.766, 18.565], [2.847, 5.439, 19.767], [1.151, 3.312, 23.767], [0.111, 8.559, 24.614], [3.708, 6.76, 17.415], [4.646, 6.823, 19.277], [6.612, 6.518, 19.996], [6.747, 3.257, 20.207], [2.034, 3.304, 21.921], [1.047, 5.162, 14.954], [1.11, 0.892, 16.901], [9.216, 0.129, 12.404], [3.716, 2.937, 17.201], [6.154, 6.649, 12.137], [6.735, 10.444, 20.235], [9.798, 3.985, 15.987], [1.798, 6.618, 9.855], [5.26, 5.2, 10.513], [0.684, 6.619, 12.369], [9.138, 7.041, 20.512], [3.959, 2.349, 14.139], [3.301, 1.455, 19.746], [5.691, 1.337, 11.207], [1.548, 1.631, 14.398], [10.359, 10.309, 15.12], [8.256, 3.432, 14.42], [7.516, 7.393, 15.536], [5.832, 9.268, 15.927], [1.152, 10.411, 19.081]]}, "notes_on_the_results": {"known_limit": "Where our DFT code holds a lanthanide's 4f shell in the core, it uses pslibrary's PAW files with an added f projector. That projector was set by agreement with VASP, so a repeat in VASP isn't wholly independent. "}, "run_times": ["melt and quench of 2 cells with the learned potential PET-MAD, 64 runs (164 atoms): 2,513 to 6,662 s each on 4 vCPUs (AMD EPYC, Intel Xeon).", "r²SCAN relaxation in our DFT code, 128 runs (164 atoms): 166 to 1,082 s each on 16 vCPUs (AMD EPYC, Intel Xeon).", "HSE06 single point in our DFT code, 4 runs (164 atoms): 564 to 1,004 s each on 16 vCPUs (AMD EPYC, Intel Xeon)."]}